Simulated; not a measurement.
{"formula": "TiCoIrGa", "space_group": "F-43m", "property": "magnetocrystalline anisotropy and orbital moments", "method": {"name": "r²SCAN with spin–orbit coupling, in the projected form, by second variation, summed by tetrahedra", "program": "dft", "known_error": "On 20 ferromagnetic metals in our tests, given their measured structures and orders, it had the measured easy direction for 16 and the anisotropy constant within a factor of two for 10, but another order can reverse its sign. r²SCAN has no unique form for spins that can tilt. On 60 random magnets with small cells, in the DFT code but with smearing, older PAW data and coarser k-meshes, the spin–orbit part in its multicollinear form, which we trust less, differed from the projected form's by a median of 21%, and had the other sign for 6. In the projected form, second variation came within 10% of self-consistent runs for 56 of the 58 of those that had both."}, "notes": ["With so heavy an element, second variation can be a third off a self-consistent result.", "The anisotropy is for 0 K, and includes the dipolar energy. We haven't tested the orbital moments against measurements.", "The remaining notes are on the crystal's structure and ground state.", "r²SCAN can give a metal moments that are too large, or that the real one lacks, and can choose the wrong order."], "values": {"anisotropy_constant_MJ_per_m3": 0.32, "anisotropy_energy_meV_per_magnetic_atom": 0.11, "easy_axis": "b", "direction_is_clear_of_the_k_point_error": true, "orbital_moments_μB": {"spins along b": {"Co": 0.03, "Ir": 0.021}, "spins along [1 0 −1]": {"Co": 0.031, "Ir": 0.008}}}, "structure": {"cell": {"a": 6.004}, "sites": [["Ti", "4a", 0, 0, 0], ["Co", "4c", 0.25, 0.25, 0.25], ["Ir", "4d", 0.75, 0.75, 0.75], ["Ga", "4b", 0.5, 0.5, 0.5]], "relaxed_in": "r²SCAN", "starting_structure": "a calculated one from the Alexandria database"}, "ground_state": {"method": "r²SCAN", "program": "dft", "energy_above_hull_meV_per_atom": 0, "magnetic_order": "antiferromagnetic"}, "notes_on_the_results": {"notes": ["In the calculated order, spins are opposed in 2/3 of the Co–Co pairs at 4.25 Å and in none at 6.00 Å. The real crystal's pattern can be another.", "Spin–orbit coupling is added to the collinear state by second variation. In r²SCAN the spin moments within atomic spheres are Co ±1.48, Ir ±0.08 μB.", "The easy axis is b. Spins at right angles to it, along [1 0 −1], cost 0.109 meV per magnetic atom more, so K = 0.322 MJ/m³, to within about 0.081 from the k-points and how they are summed.", "In meV per magnetic atom, the energy along [1 0 −1] less that along b is made of +0.061 from spin–orbit coupling in second variation with smearing, +0.055 from removing the smearing and −0.007 from the dipolar fields between the atoms (without a sample's shape). Half the change in each element's spin–orbit energy is Ti −0.047, Co −0.007, Ir +0.162, Ga +0.006. That splits what two elements cause together equally between them, and would add up to the first part if second order were exact. Here the shares add up to +0.113, which is far from it, so they are at best a rough guide to which element causes the anisotropy.", "Orbital moments are means over a site's atoms, projected on orthogonalised (Löwdin) atomic orbitals, in second variation, and positive where parallel to the atom's spin.", "The dipolar part is summed over the spin density of the run without spin–orbit coupling. It leaves out each atom's field on itself, taking an atom to be all the points that lie nearest to it.", "In its projected form, r²SCAN sees the spin density only along the direction that is being tested, so a tilt of the spins away from that direction has no exchange field.", "By the DFT code's own check, second variation's spin–orbit part may be off even in sign, through terms of higher order in the coupling or too coarse a k-mesh.", "The finest k-mesh has 11,664 points. The directions' energies are summed on it by tetrahedra, which have no smearing but converge more slowly with the k-mesh. The density, the spin and orbital moments and the elements' shares have a Gaussian smearing of 0.1 eV. The PAW data and the cutoff, of 627 eV, are the defaults of the DFT code.", "The remaining notes are on the crystal's structure and ground state.", "The crystal's relaxation began in space group I-4m2 with 4 atoms in the primitive cell, and ended within 0.03 Å of the higher symmetry of space group F-43m."]}, "run_times": {"this_property": ["r²SCAN single point (8 atoms, 432 k-points, spin-polarised): 72 s on 4 vCPUs (Intel Xeon).", "NumPy and SciPy, dipolar sum over the spin density: 9 s on 4 vCPUs (Intel Xeon).", "r²SCAN single point with force-theorem magnetic anisotropy, continued from the converged state, 2 runs (8 atoms, 432 k-points, spin-polarised): 11 min (3,456-point k-mesh for the non-self-consistent bands) and 28 min (11,664-point k-mesh for the non-self-consistent bands) on 4 vCPUs (Intel Xeon).", "Together these used 2.7 vCPU-hours."]}}